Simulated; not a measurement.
{"formula": "K4OBr2", "space_group": "I4/mmm", "property": "Seebeck coefficient against doping and temperature", "of": {"carriers": "holes"}, "method": {"name": "Boltzmann equation at a constant relaxation time, on HSE06's bands with spin–orbit coupling, as our own script fitted them to its levels and r²SCAN's", "program": "The DFT code and BoltzTraP2 26.3.1", "known_error": "In our only tests with gaps over 1 eV in r²SCAN, on three oxides and TiCoSb, whose gaps reach 2.2 eV, it fell short of all 14 measured coefficients, typically by a third. Our checks add no k-points between the lines that a note describes, so a value can occasionally be off by several times what they show, above all where many bands cross near an edge, as in a supercell."}, "notes": ["Each mass is that of one parabolic band with as many holes and the same conductivity or Seebeck coefficient.", "While one sign of carrier conducts, the coefficient depends on how the relaxation time changes with energy, and not on its length. The second set of values has scattering in proportion to the density of states, which in doped crystals missed measurements by more, nearly always falling short, and sometimes had the wrong sign.", "Doping only moves the Fermi level in the static crystal's bands, which is crude at 10²¹ per cm³. Phonon drag and polarons are left out, and whether the crystal can be so doped or so heated isn't calculated.", "The remaining notes are on the crystal's structure and ground state.", "The gap in r²SCAN+rVV10 is typically 20 to 30% too narrow, by our tests."], "caution": "Some of these results are doubtful; see the notes after them.", "structure": {"cell": {"a": 5.092, "c": 16.386}, "sites": [["K", "4c", 0, 0.5, 0], ["K", "4e", 0, 0, 0.1551], ["O", "2a", 0, 0, 0], ["Br", "4e", 0, 0, 0.356]], "relaxed_in": "r²SCAN+rVV10", "starting_structure": "a measured one from the Crystallography Open Database"}, "values": {"net_doping_per_cm3": [1e+18, 1e+19, 1e+20, 1e+21], "seebeck_coefficient_microvolt_per_K": {"300 K": [713, 515, 317, 129], "600 K": [775, 577, 378, 180], "900 K": [801, 603, 404, 204]}, "seebeck_coefficient_with_scattering_by_density_of_states_microvolt_per_K": {"300 K": [681, 483, 289, 115], "600 K": [773, 575, 377, 190], "900 K": [811, 613, 415, 218]}, "seebeck_coefficient_by_axis_microvolt_per_K": {"a": {"300 K": [713, 515, 318, 129], "600 K": [775, 577, 378, 180], "900 K": [801, 603, 404, 204]}, "c": {"300 K": [null, null, null, null], "600 K": [null, null, null, null], "900 K": [null, null, null, null]}}, "conductivity_over_relaxation_time_1e18_per_ohm_m_s": {"300 K": [0.015, 0.15, 1.5, 15], "600 K": [0.015, 0.15, 1.5, 14], "900 K": [0.014, 0.14, 1.4, 14]}, "conductivity_over_relaxation_time_by_axis_1e18_per_ohm_m_s": {"a": {"300 K": [0.022, 0.22, 2.2, 22], "600 K": [0.022, 0.22, 2.2, 22], "900 K": [0.021, 0.21, 2.1, 20]}, "c": {"300 K": [null, null, null, null], "600 K": [null, null, null, null], "900 K": [null, null, null, null]}}, "fermi_level_below_the_valence_band_top_eV": {"300 K": [-0.15, -0.09, -0.03, 0.06], "600 K": [-0.35, -0.23, -0.11, 0.03], "900 K": [-0.56, -0.38, -0.2, 0.0]}, "conductivity_mass_in_electron_masses": {"300 K": [1.9, 1.9, 1.9, 1.9], "600 K": [1.9, 1.9, 1.9, 2.0], "900 K": [2.0, 2.0, 2.0, 2.1]}, "seebeck_mass_in_electron_masses": {"300 K": [5.5, 5.5, 5.4, 5.0], "600 K": [4.4, 4.4, 4.4, 4.0], "900 K": [3.6, 3.6, 3.6, 3.3]}, "highest_power_factor_over_relaxation_time_1e10_W_per_m_K2_s": {"300 K": 26, "600 K": 47, "900 K": 56}, "doping_at_that_power_factor_per_cm3": {"300 K": 7e+20, "600 K": 1e+21, "900 K": 1e+21}, "seebeck_coefficient_at_that_power_factor_microvolt_per_K": {"300 K": 155, "600 K": 180, "900 K": 204}, "gap_of_these_bands_eV": 2.19}, "ground_state": {"method": "r²SCAN+rVV10", "program": "dft", "energy_above_hull_meV_per_atom": 2, "magnetic_order": "none"}, "notes_on_the_results": {"notes": ["The bands are r²SCAN's, corrected by a fit to HSE06's own levels at 55 k-points. Near the edges the fit misses a point that is left out of it by about 1 meV, on average.", "The bands have a gap of 2.19 eV, against a gap of 1.40 eV in r²SCAN with spin–orbit coupling.", "Within 0.3 eV of their top, the valence bands have maxima at Γ (one valley) and at Γ (one valley, 0.02 eV lower).", "The sums count the calculated bands' states within 1.2 eV of the band edges, with BoltzTraP2's limit on the Fermi function's argument (fd._FD_XMAX) set to 60. For the second set, our script finds the mean squared velocity at each energy in bins of 0.005 meV, on up to eight randomly shifted k-meshes.", "BoltzTraP2 interpolated the bands from 316 k-points that symmetry leaves distinct, and misses further points near the edges by about 1 meV. The crystal's lattice planes lie up to 8.2 Å apart, so each k-point near a band edge was put on a line of 16 across the zone, at right angles to those planes. As a check, the sums were repeated with lines of half as many, and with a Fourier series that is smoother from one line to the next, each time with other random shifts. That changes the given tables of Seebeck coefficients and conductivities by 5% or less, with a coefficient's size taken as at least 86 μV/K and at most 500. Any that it changes by over 5%, or doesn't give, is null, as is an axis's coefficient wherever its conductivity is. So is any mass or power factor that rests on one, or itself changes by over 10%, or whose best doping isn't settled. The values along an axis are null wherever it conducts under 2% as well as the best, since the fit's errors of a few meV can exceed the bands' own dispersion along it.", "The values without an axis are for grains of all orientations side by side. It can conduct under 5% as well along c as it does at best, so the coefficient there is of little use.", "The highest power factor is sought among the dopings of 10¹⁷ to 10²¹ per cm³ that give the coefficient the carriers' own sign, and leave the Fermi level within 0.5 eV of the gap. At 600 and 900 K it is still rising at one of those limits."]}, "run_times": {"this_property": ["r²SCAN single point, 2 runs (7 atoms): 6 s (75 k-points) and 9 s (200 k-points) on 4 vCPUs (AMD EPYC).", "r²SCAN single point with band energies, 6 runs (7 atoms, 75 k-points): from 5 s (bands at 6 k-points) to 9 s (bands at 49 k-points) on 4 vCPUs (AMD EPYC), summing to 39 s.", "r²SCAN+SOC single point with band energies, 4 runs (7 atoms, 75 k-points): from 6 s (bands at 27 k-points) to 20 s (bands at 100 k-points) on 16 vCPUs (Intel Xeon), summing to 45 s.", "r²SCAN+SOC single point with band energies (7 atoms, 75 k-points, bands at 8 k-points): 28 s on 4 vCPUs (Intel Xeon).", "Gaussian-process model of a hybrid's correction to the bands, 3 runs: 1 to 2 s each on 4 vCPUs (AMD EPYC), summing to 5 s.", "HSE06+SOC single point with band energies, 2 runs (7 atoms, 32 k-points, light settings): 43 s (bands at 20 k-points) and 91 s (bands at 27 k-points) on 16 vCPUs (Intel Xeon).", "r²SCAN+SOC single point with band energies (7 atoms, 75 k-points, bands at 141 k-points): 46 s on 16 vCPUs (Intel Xeon).", "BoltzTraP2, band interpolation and Boltzmann transport, 3 runs (7 atoms, 4 bands): from 9 s (214 irreducible k-points) to 10 s (316 irreducible k-points) on 4 vCPUs (AMD EPYC), summing to 29 s.", "BoltzTraP2, band interpolation and search for valleys (7 atoms, 4 bands, 181 irreducible k-points): 4 s on 4 vCPUs (AMD EPYC).", "Together these used 68 vCPU-minutes."]}}